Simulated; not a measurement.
{"formula": "Pb4Zr3TiO12", "space_group": "I4mm", "property": "electric field gradients and quadrupole couplings", "method": {"name": "r²SCAN", "program": "dft", "known_error": "In our tests on 74 crystals, 83 quadrupole couplings of various elements lay typically 10% from the measured ones, and within 25% four times in five, though small ones can be far off."}, "notes": ["The gradients are for atoms at rest. Vzz is the tensor's principal value of largest size. A coupling is the size of eQVzz/h, for the isotope's tabulated quadrupole moment Q (Stone, IAEA, INDC(NDS)-0833, 2021). A site's number counts its element's sites in the structure's order.", "Spin–orbit coupling is left out, which can move the gradients at and beside Pb. In our tests it moved some heavy elements' by next to nothing, and Bi's in Bi₂Se₃ by over half.", "We haven't compared a gradient at Pb with measurement, so the known error doesn't cover it.", "The remaining notes are on the crystal's structure and ground state.", "The gap in r²SCAN is typically 20 to 30% too narrow, by our tests.", "With spin–orbit coupling a gap in r²SCAN is usually too narrow, so it needn't be nearer the real one than the gap without."], "structure": {"cell": {"a": 8.148, "c": 8.56}, "sites": [["Pb", "8c", 0.2385, 0.2385, 0], ["Zr", "2a", 0, 0, 0.2901], ["Zr", "4b", 0, 0.5, 0.2836], ["Ti", "2a", 0, 0, 0.774], ["O", "2a", 0, 0, 0.0598], ["O", "2a", 0, 0, 0.57], ["O", "4b", 0, 0.5, 0.0535], ["O", "8d", 0.2405, 0, 0.8204], ["O", "8d", 0.2511, 0, 0.3276]], "relaxed_in": "r²SCAN", "starting_structure": "an ordered model of a disordered alloy, made by putting other elements into a structure from the Materials Project or the Crystallography Open Database and relaxing it with the learned potential PET-OMat"}, "values": {"sites": {"Pb": {"Vzz_1e21_V_per_m2": -9.8, "asymmetry": 0.55}, "Zr1": {"Vzz_1e21_V_per_m2": 6.45, "asymmetry": 0.0, "isotope": "91Zr", "quadrupole_coupling_size_MHz": 27.4, "highest_NQR_line_MHz": 8.23}, "Zr2": {"Vzz_1e21_V_per_m2": 5.42, "asymmetry": 0.75, "isotope": "91Zr", "quadrupole_coupling_size_MHz": 23.1, "highest_NQR_line_MHz": 6.36}, "Ti": {"Vzz_1e21_V_per_m2": -0.3, "asymmetry": 0.0, "Vzz_axis": "along c (towards a neighbouring O)", "isotope": "49Ti", "quadrupole_coupling_size_MHz": 1.79, "highest_NQR_line_MHz": 0.383}, "O1": {"Vzz_1e21_V_per_m2": -2.37, "asymmetry": 0.0, "isotope": "17O", "quadrupole_coupling_size_MHz": 1.47, "highest_NQR_line_MHz": 0.44}, "O2": {"Vzz_1e21_V_per_m2": -0.4, "asymmetry": 0.0, "isotope": "17O", "quadrupole_coupling_size_MHz": 0.248, "highest_NQR_line_MHz": 0.074}, "O3": {"Vzz_1e21_V_per_m2": -2.11, "asymmetry": 0.6, "isotope": "17O", "quadrupole_coupling_size_MHz": 1.31, "highest_NQR_line_MHz": 0.369}, "O4": {"Vzz_1e21_V_per_m2": -1.57, "asymmetry": 0.63, "isotope": "17O", "quadrupole_coupling_size_MHz": 0.97, "highest_NQR_line_MHz": 0.273}, "O5": {"Vzz_1e21_V_per_m2": 2.53, "asymmetry": 0.42, "isotope": "17O", "quadrupole_coupling_size_MHz": 1.57, "highest_NQR_line_MHz": 0.455}}}, "ground_state": {"method": "r²SCAN", "program": "dft", "energy_above_hull_meV_per_atom": 40, "magnetic_order": "none"}, "notes_on_the_results": {"notes": ["The remaining notes are on the crystal's structure and ground state.", "Another structure of this formula, one from the Materials Project in space group Pm, lies 9 meV per atom below the crystal."]}, "run_times": {"this_property": ["r²SCAN single point with electric field gradients (20 atoms, 192 k-points): 30 s on 4 vCPUs (Intel Xeon)."]}}